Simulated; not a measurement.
{"title": "CF₄ breaking its C–F bond, on bare InP(110)", "sort": "an etchant's dissociation", "process": "chemical etching, by neutral molecules or atoms in a vacuum, with no ions, light or solvent", "equation": "the surface + CF₄(g) → CF₃ (on 1 P) + F (on 1 In)", "notation": "A star marks an atom that is bound to the rest of the solid, a dot a dangling bond, and (g) one molecule or atom in the gas.", "surface": "bare InP(110).", "molecules": ["CF₄, carbon tetrafluoride"], "series": [{"series": "A molecule breaks one of its bonds on a bare surface (the surface: bare InP(110))", "what_changes": "the etchant", "here": "CF₄"}, {"series": "A molecule breaks one of its bonds on a bare surface (the etchant: CF₄)", "what_changes": "the surface and its site", "here": "bare InP(110)"}], "method": {"slab": "The slab was cut from the bulk crystal, with 5 atomic layers and a bare, relaxed back. The lowest 2 are held. For this record DFT relaxed all but the 24 held atoms of the slab's 60 (In₃₀P₃₀), in a periodic cell of 12.49 by 11.77 Å at 90° (1.47 nm²) that is 25 Å high.", "dft": "Plane-wave PAW DFT, with a cutoff of 570 eV (around which the plane waves fade out), a 2×2 mesh of k-points shifted from Γ by 0.5 and 0.5 of a step, Gaussian smearing of 0.01 eV and a dipole correction. Each gas is one molecule in a box, at the same cutoff. Structures were converged on r²SCAN+rVV10's own forces, to 0.03 eV/Å unless a doubt says otherwise, by our optimiser, in which a learned potential only chooses the next point. Each energy is then a single point with a search for lower electronic states, magnetic ones included. The values in HSE06-D3(BJ), rev-vdW-DF2 and RPBE are such single points on r²SCAN+rVV10's structures, and not those methods' own minima or saddles. RPBE has no dispersion term, so can put a state that dispersion binds, as it does a large adsorbed molecule, far too high.", "search": "Paths were searched with the potential PET-MAD (PET-MAD-S 1.6, learned from r²SCAN without spin), with D3(BJ) added. From 4 choices of reacting atoms it relaxed 105 poses with the bonds half made, tried to climb from 18 of them to saddles, and drove the bonds from 10 other starts, and found 22 paths, repeats included. The choices were of these sorts: with only F drawn to In; with F drawn to In and C to P; with F drawn to In and C to In. 5 of the lowest paths were then tried in DFT. The record gives one that runs downhill from the gas if there is one, and otherwise the lowest, preferring those without side reactions. Each saddle has a negative curvature in DFT, and was followed down on both sides. A lower path, or another reaction altogether, may exist. Any barrier between the gas and the path's start wasn't searched for in DFT. Beside those counts, a second search from 35 new starts, with another learned potential, offered DFT no further path. The lowest product was sought from poses of the whole gas, and then by 434 relaxations in another learned potential, with the fragments set down at random sites or as in like cases' products. DFT relaxed 3 of the forms that those searches gave. The times that are listed leave out those searches' runs on the potentials.", "zero_point_terms": "They are harmonic, from the vibrations of 13 atoms at and around the reacting bonds, with all the others held.", "warnings": "The optimiser's points go through the program's interface for dynamics, which can warn of a trajectory's energy whenever the search jumps to an unrelated structure. A real change of electronic state at a given structure shows against its single point, and is then listed as a doubt."}, "known_errors": ["This sort of step hasn't been checked against measurements. Where 17 saddles from the same search were set against experiments, mostly for small molecules on silicon and metals, r²SCAN+rVV10's energy from the gas was off by 0.38 eV on average (70% of their mean size), and too low in 16.", "In a random 44 steps with a whole barrier, a harder search from another seed moved that by a mean 0.04 eV (3%), and lowered no highest saddle by over 0.05 eV, but in two it found only a barrier 0.3 or 0.5 eV (5 or 48%) higher. Of eight with a partial or stray path, it lowered one by 1.05 eV (75% of those barriers' mean). Of 11 with no barrier, it gave a saddle in one. ", "Energies are electronic ones, extrapolated to no smearing, with no zero-point, thermal or entropy terms and no spin–orbit coupling. They hold for this slab and coverage, and the slab's size wasn't varied for this case.", "The usual search tries only some starts, at nearby pairs of sites, so for a dissociation it can miss a much easier route, such as an attack from another side or by a farther atom."], "reacting_bonds": {"mechanism_searched": "One C–F bond parts. The halves were drawn towards open atoms of the surface, but are free to end anywhere, or to part further.", "site_and_mechanism": "with F drawn to In and C to P", "bonds_to_break": ["F62–C61"], "pairs_that_the_search_drew_together": ["In49–F62", "P56–C61"]}, "outcome": "One saddle was found on the path. The lowest product found with no other bond of the gas parted is another form of CF₃ (on 1 P) + F (on 1 In).", "values": [{"quantity": "barrier", "definition": "The energy of the saddle less that of the path's start.", "eV": {"r²SCAN+rVV10": 2.41, "HSE06-D3(BJ)": 2.84, "rev-vdW-DF2": 2.16, "RPBE": 2.41}, "agreement": "The slab's 3 methods with dispersion span 0.68 eV, or 28% of r²SCAN+rVV10's value.", "zero_point_term_to_add_eV": {"r²SCAN+rVV10": -0.08}}, {"quantity": "saddle's energy from the gas", "definition": "The energy of the saddle less that of the reactants apart. It's negative where the saddle lies below the gas's level.", "eV": {"r²SCAN+rVV10": 2.16, "HSE06-D3(BJ)": 2.65, "rev-vdW-DF2": 1.99, "RPBE": 2.56}, "agreement": "The slab's 3 methods with dispersion agree on the sign, and span 0.66 eV, or 31% of r²SCAN+rVV10's value. RPBE, without dispersion, has the same sign as r²SCAN+rVV10.", "zero_point_term_to_add_eV": {"r²SCAN+rVV10": -0.06}}, {"quantity": "reverse barrier", "definition": "The energy of the saddle less that of the path's end.", "eV": {"r²SCAN+rVV10": 2.7, "HSE06-D3(BJ)": 2.99, "rev-vdW-DF2": 2.49, "RPBE": 2.54}, "agreement": "The slab's 3 methods with dispersion span 0.50 eV, or 19% of r²SCAN+rVV10's value.", "zero_point_term_to_add_eV": {"r²SCAN+rVV10": -0.03}}, {"quantity": "largest rise", "definition": "Each method's own largest rise from one state to a later one, between the reactants and the products, among the states that it calculated. In r²SCAN+rVV10 it's from the path's start to the saddle.", "eV": {"r²SCAN+rVV10": 2.41, "HSE06-D3(BJ)": 2.84, "rev-vdW-DF2": 2.16, "RPBE": 2.56}, "agreement": "The slab's 3 methods with dispersion span 0.68 eV, or 28% of r²SCAN+rVV10's value.", "zero_point_term_to_add_eV": {"r²SCAN+rVV10": -0.08}}, {"quantity": "adsorption energy", "definition": "The energy of the path's start less that of the reactants apart. It's negative where the gas binds, before it reacts. Only places near the reacting sites were searched.", "eV": {"r²SCAN+rVV10": -0.25, "HSE06-D3(BJ)": -0.19, "rev-vdW-DF2": -0.16, "RPBE": 0.15}, "agreement": "The slab's 3 methods with dispersion agree on the sign, and span 0.09 eV, or 36% of r²SCAN+rVV10's value. RPBE, without dispersion, has the opposite sign to r²SCAN+rVV10.", "zero_point_term_to_add_eV": {"r²SCAN+rVV10": 0.01}}, {"quantity": "reaction energy", "definition": "The energy of the path's end less that of the reactants apart. It's negative where the step releases energy. The product is the minimum in which this path ends, and may not be the lowest.", "eV": {"r²SCAN+rVV10": -0.54, "HSE06-D3(BJ)": -0.35, "rev-vdW-DF2": -0.5, "RPBE": 0.02}, "agreement": "The slab's 3 methods with dispersion agree on the sign, and span 0.19 eV, or 35% of r²SCAN+rVV10's value.", "zero_point_term_to_add_eV": {"r²SCAN+rVV10": -0.03}}, {"quantity": "reaction energy to the lowest product found", "definition": "The energy of the same bond's splitting, to the lowest product of a separate search over sites and conformers, which a learned potential proposed and DFT relaxed. No path to that product was calculated. This case's series take this value. In it C61 is bonded to F63, F65, F64 and P55; F62 is bonded to In49.", "eV": {"r²SCAN+rVV10": -0.89, "HSE06-D3(BJ)": -0.74, "rev-vdW-DF2": -0.84, "RPBE": -0.34}, "agreement": "The slab's 3 methods with dispersion agree on the sign, and span 0.15 eV, or 17% of r²SCAN+rVV10's value. RPBE, without dispersion, has the same sign as r²SCAN+rVV10."}], "rate_constants": {"about": "log₁₀ of rates in s⁻¹ over one saddle at one site, by harmonic transition-state theory. Each takes its method's energies, and r²SCAN+rVV10's quantum vibrations of the atoms that the zero-point terms cover, with those under 50 cm⁻¹ raised to that. The spread is that of the methods with dispersion. It isn't the whole error, since tunnelling, other paths, anharmonic motion and the other atoms' entropy are left out. None is given where a barrier is too low for the theory, or from a molecule that the method binds by under 3kT. They haven't been checked against measurements, and aren't rates of growth or etching.", "tables": [{"of": "From the gas over the saddle. It's for a free site and an ideal gas at 1 Torr, and holds while adsorbed molecules mostly desorb again. None is given where they would mostly fill the site.", "rates": [{"celsius": 25, "log10_per_second": {"r²SCAN+rVV10": -33.9, "HSE06-D3(BJ)": -42.0, "rev-vdW-DF2": -30.9, "RPBE": -40.5}, "spread_in_decades": 11.1}, {"celsius": 250, "log10_per_second": {"r²SCAN+rVV10": -18.0, "HSE06-D3(BJ)": -22.7, "rev-vdW-DF2": -16.4, "RPBE": -21.8}, "spread_in_decades": 6.3}, {"celsius": 600, "log10_per_second": {"r²SCAN+rVV10": -9.4, "HSE06-D3(BJ)": -12.2, "rev-vdW-DF2": -8.4, "RPBE": -11.7}, "spread_in_decades": 3.8}]}, {"of": "From the path's start over the saddle. The molecule can desorb instead, so this doesn't rank gases by how readily they react.", "rates": [{"celsius": 25, "log10_per_second": {"r²SCAN+rVV10": -27.6, "HSE06-D3(BJ)": -34.7, "rev-vdW-DF2": -23.2, "RPBE": null}, "spread_in_decades": 11.5}, {"celsius": 250, "log10_per_second": {"r²SCAN+rVV10": -10.4, "HSE06-D3(BJ)": -14.5, "rev-vdW-DF2": -7.9, "RPBE": null}, "spread_in_decades": 6.6}, {"celsius": 600, "log10_per_second": {"r²SCAN+rVV10": -1.2, "HSE06-D3(BJ)": null, "rev-vdW-DF2": null, "RPBE": null}}]}, {"of": "Backwards from the path's end over the saddle.", "rates": [{"celsius": 25, "log10_per_second": {"r²SCAN+rVV10": -32.7, "HSE06-D3(BJ)": -37.6, "rev-vdW-DF2": -29.0, "RPBE": -29.9}, "spread_in_decades": 8.6}, {"celsius": 250, "log10_per_second": {"r²SCAN+rVV10": -13.1, "HSE06-D3(BJ)": -15.9, "rev-vdW-DF2": -11.0, "RPBE": -11.5}, "spread_in_decades": 4.9}, {"celsius": 600, "log10_per_second": {"r²SCAN+rVV10": -2.7, "HSE06-D3(BJ)": -4.4, "rev-vdW-DF2": -1.4, "RPBE": -1.7}, "spread_in_decades": 3.0}]}]}, "states": {"about": "All of these are r²SCAN+rVV10's, unless a key names another method. An atom's number is its place in the cell, and a bonded neighbour is any atom within about 1.3 times the sum of the covalent radii, which at a saddle can be a mere contact. Energies count from the surface before the step, with any arriving gas far away. An imaginary wavenumber is from DFT's curvature along a direction that the optimiser's model gave, so its size is a lower limit. Atoms' moments are Hirshfeld's. A slab's gap and edges are those of the whole thin slab at its k-points, surface states and underside included, so they aren't the material's own. Those points omit Γ, so they can overstate even the slab's gap, and serve only to compare states. Where a molecule has no bound empty level, its LUMO is a state of its box. The dipole is the whole cell's, and is positive where its positive end is on top.", "in_order": [{"state": "the surface before the step", "is": "a minimum", "bonded_neighbours_Å": {"In49": "P59 2.51, P55 2.51, P43 2.52", "P56": "In52 2.51, In50 2.51, In39 2.56"}, "bader_charges_e": {"In49": 0.87, "P56": -0.82}, "gap_eV": {"r²SCAN+rVV10": 1.87, "HSE06-D3(BJ)": 2.25}, "band_edges_from_the_vacuum_eV": {"r²SCAN+rVV10": {"highest_filled": -5.66, "lowest_empty": -3.79}, "HSE06-D3(BJ)": {"highest_filled": -5.86, "lowest_empty": -3.61}}, "dipole_e_Å": 0.0}, {"state": "the arriving gas", "is": "a molecule of CF₄", "lengths_Å": {"F62–C61": 1.32}, "bonded_neighbours_Å": {"C61": "F63 1.32, F62 1.32, F65 1.32, F64 1.32", "F62": "C61 1.32"}, "bader_charges_e": {"C61": 2.66, "F62": -0.66}, "homo_lumo_gap_eV": {"r²SCAN+rVV10": 10.81, "HSE06-D3(BJ)": 11.9}}, {"state": "the path's start", "is": "a minimum", "energy_eV": -0.25, "lengths_Å": {"F62–C61": 1.34, "In49–F62": 2.83, "P56–C61": 3.89}, "bonded_neighbours_Å": {"In49": "P59 2.51, P55 2.51, P43 2.52", "P56": "In52 2.51, In50 2.51, In39 2.57", "C61": "F64 1.31, F63 1.32, F65 1.32, F62 1.34", "F62": "C61 1.34"}, "bader_charges_e": {"In49": 0.91, "P56": -0.82, "C61": 2.66, "F62": -0.69, "sum over the atoms from the gas": -0.04}, "gap_eV": {"r²SCAN+rVV10": 1.87, "HSE06-D3(BJ)": 2.25}, "dipole_e_Å": 0.09}, {"state": "the saddle", "is": "a saddle", "energy_eV": 2.16, "lengths_Å": {"F62–C61": 1.96, "In49–F62": 2.21, "P56–C61": 2.76}, "imaginary_wavenumber_per_cm": 306, "bonded_neighbours_Å": {"In49": "F62 2.21, P43 2.53, P55 2.53, P59 2.57", "P56": "In50 2.53, In52 2.54, In39 2.57", "C61": "F63 1.31, F65 1.31, F64 1.32", "F62": "In49 2.21"}, "bader_charges_e": {"In49": 1.1, "P56": -0.71, "C61": 2.2, "F62": -0.68, "sum over the atoms from the gas": -0.46}, "moments_muB": {"cell": 0.0}, "gap_eV": {"r²SCAN+rVV10": 0.77, "HSE06-D3(BJ)": 1.17}, "dipole_e_Å": 0.08}, {"state": "the path's end", "is": "a minimum", "energy_eV": -0.54, "lengths_Å": {"F62–C61": 3.35, "In49–F62": 1.99, "P56–C61": 1.9}, "bonded_neighbours_Å": {"In49": "F62 1.99, P59 2.55, P55 2.56, P43 2.60", "P56": "C61 1.90, In52 2.58, In50 2.58, In39 2.63", "C61": "F63 1.33, F65 1.35, F64 1.35, P56 1.90", "F62": "In49 1.99"}, "bader_charges_e": {"In49": 1.22, "P56": -0.18, "C61": 1.47, "F62": -0.76, "sum over the atoms from the gas": -1.31}, "gap_eV": {"r²SCAN+rVV10": 1.84, "HSE06-D3(BJ)": 2.25}, "dipole_e_Å": -0.32}]}, "structures": {"about": "Positions in Å of the reacting groups and the atoms that hold them, with the vacuum along +z. The minima and saddles are r²SCAN+rVV10's. The slab is periodic in its plane, so two bonded atoms may be printed a cell apart.", "the path's start": "In39 6.24 -2.96 12.55; P43 4.16 -1.48 12.46; In49 4.16 0.41 14.13; In50 4.16 -5.48 14.13; In52 8.33 -5.48 14.12; P55 6.24 1.67 14.77; P56 6.25 -4.25 14.77; P59 2.08 1.66 14.78; C61 5.17 -1.50 17.30; F62 4.40 -1.49 16.20; F63 4.80 -0.50 18.08; F64 5.01 -2.64 17.93; F65 6.43 -1.34 16.95", "the saddle": "In39 6.21 -2.90 12.45; P43 4.13 -1.47 12.35; In49 4.30 0.12 14.31; In50 4.04 -5.47 14.13; In52 8.37 -5.47 14.14; P55 6.27 1.64 14.80; P56 6.19 -4.25 14.63; P59 2.20 1.52 14.83; C61 6.21 -2.38 16.66; F62 4.94 -1.74 15.30; F63 5.61 -1.54 17.47; F64 6.44 -3.47 17.37; F65 7.32 -1.86 16.19", "the path's end": "In39 6.20 -2.82 12.41; P43 4.14 -1.39 12.49; In49 4.14 0.23 14.52; In50 3.91 -5.61 14.13; In52 8.58 -5.64 14.07; P55 6.22 1.68 14.83; P56 6.26 -4.57 14.37; P59 2.08 1.72 14.80; C61 6.40 -3.60 15.99; F62 4.02 -1.24 15.85; F63 5.26 -3.59 16.67; F64 7.34 -4.17 16.78; F65 6.80 -2.33 15.80"}, "run_times": ["search for the step's paths with the learned potential PET-MAD and D3(BJ) (65 atoms): 1,029 s on 16 vCPUs (Intel Xeon).", "starts for a second search with the learned potential PET-MAD and D3(BJ) (65 atoms): 158 s on 8 vCPUs (Intel Xeon).", "searches for saddles and their ends with a learned potential, and not DFT (65 atoms): 111 s on one shared H100.", "r²SCAN+rVV10 relaxation, with the learned potential PET-MAD choosing the steps, 6 runs (60 to 65 atoms): 49 to 261 s each on 16 vCPUs (AMD EPYC, AMD EPYC 9755, Intel Xeon, Intel Xeon 6975P-C).", "r²SCAN+rVV10 single point, with a search for lower electronic states, 9 runs (60 to 65 atoms): 73 to 872 s each on 16 vCPUs (AMD EPYC, AMD EPYC 9755, Intel Xeon, Intel Xeon 6975P-C).", "r²SCAN+rVV10 relaxation of a molecule in the DFT code, with the learned potential PET-MAD choosing the steps (5 atoms): 15 s on 8 vCPUs (AMD EPYC).", "r²SCAN+rVV10 single point of a molecule in the DFT code, with a search for lower electronic states (5 atoms): 16 s on 8 vCPUs (AMD EPYC).", "r²SCAN+rVV10 search for saddles and their ends in the DFT code, with the learned potential PET-MAD choosing the steps (65 atoms): 1,348 s on 16 vCPUs (AMD EPYC).", "rev-vdW-DF2 single point, with a search for lower electronic states, 2 runs (60 to 65 atoms): 58 to 114 s each on 16 vCPUs (AMD EPYC, AMD EPYC 9755).", "RPBE single point, with a search for lower electronic states, 2 runs (60 to 65 atoms): 44 to 113 s each on 16 vCPUs (AMD EPYC, AMD EPYC 9755).", "HSE06-D3(BJ) single point, with a search for lower electronic states, 2 runs (60 to 65 atoms): 21 to 26 s each on one H100.", "ωB97M-V single point, with a search for lower electronic states (65 atoms): 73 s on one H100.", "rev-vdW-DF2 single point of a molecule in the DFT code, with a search for lower electronic states (5 atoms): 10 s on 8 vCPUs (AMD EPYC).", "RPBE single point of a molecule in the DFT code, with a search for lower electronic states (5 atoms): 5 s on 8 vCPUs (AMD EPYC).", "HSE06-D3(BJ) single point of a molecule in the DFT code, with a search for lower electronic states (5 atoms): 13 s on 8 vCPUs (AMD EPYC).", "rev-vdW-DF2 single points on 3 structures in the DFT code, with a search for lower electronic states (65 atoms): 306 s on 16 vCPUs (AMD EPYC).", "RPBE single points on 3 structures in the DFT code, with a search for lower electronic states (65 atoms): 279 s on 16 vCPUs (AMD EPYC).", "HSE06-D3(BJ) single points on 3 structures in the DFT code, with a search for lower electronic states (65 atoms): 73 s on one H100.", "r²SCAN+rVV10 force constants by finite differences in the DFT code, 4 runs (60 to 65 atoms): 472 to 2,170 s each on 16 vCPUs (AMD EPYC, Intel Xeon, Intel Xeon 6975P-C).", "r²SCAN+rVV10 force constants by finite differences in the DFT code (5 atoms): 65 s on 8 vCPUs (AMD EPYC)."]}